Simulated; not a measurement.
{"formula": "V2CoNi9", "space_group": "P4/mmm", "property": "magnetic ground state among collinear orders", "method": {"name": "r²SCAN", "program": "dft", "known_error": "On metals of V to Ni other than oxides and halides in our tests, it told rightly whether a magnet has a net moment or is an antiferromagnet in 82 of 96, made strong magnets' net moments 14% too large on average, and gave moments to 13 of 22 that have no magnetic order. Its competing phases and elements may have used any of our builds. Put on one zero, their energies agreed within 0.13 meV per atom in nine of ten, but about one magnetic run in fifty ended in another state."}, "notes": ["The moments are spins alone, and a site's is that within a sphere whose radius is about 0.4 of its atom's shortest bond.", "A label such as Ni1 counts that element's sites, in the structure's order.", "r²SCAN puts the magnetic metals Cr, Fe and Co too low in energy beside many of their compounds, so one that has been made can seem unstable, most of all where that element is among its competing phases.", "Plain r²SCAN's moments in the antiferromagnetic metals that we tested were about right where the measured ones are large, but 1 to 2 μB too high where those are about 2 μB or less. Plain r²SCAN also gives moments, small or large, to many metals that have no magnetic order."], "caution": "Some of these results are doubtful; see the notes after them.", "structure": {"cell": {"a": 3.515, "c": 10.504}, "sites": [["V", "2g", 0, 0, 0.3271], ["Co", "1a", 0, 0, 0], ["Ni", "1c", 0.5, 0.5, 0], ["Ni", "2e", 0, 0.5, 0.5], ["Ni", "2h", 0.5, 0.5, 0.3356], ["Ni", "4i", 0, 0.5, 0.1697]], "relaxed_in": "r²SCAN", "starting_structure": "a calculated one from the Alexandria database"}, "values": {"magnetic_order": "antiferromagnetic", "kind_of_order_is_decided_in_this_method": true, "net_moment_μB_per_formula_unit": 0.0, "site_moments_μB": {"V": [0.04, -0.04], "Co": [2.07, -2.07], "Ni1": [0.39, -0.39], "Ni4": [0.18, -0.18, 0.0]}, "list_of_orders": [{"order": "parallel spins with the moments on V reversed", "energy_meV_per_magnetic_atom": -128}, {"order": "the ground state's order (spins opposed in half of the Co–Co pairs at 3.50 Å, half at 4.94 Å and all at 10.62 Å)", "energy_meV_per_magnetic_atom": -78}, {"order": "spins opposed in half of the Co–Co pairs at 3.50 Å, all at 4.94 Å and none at 10.62 Å", "energy_meV_per_magnetic_atom": -74}, {"order": "spins opposed in half of the Co–Co pairs at 3.50 Å, all at 4.94 Å and all at 10.62 Å", "energy_meV_per_magnetic_atom": -74}, {"order": "spins opposed in all of the Co–Co pairs at 3.50 Å, none at 4.94 Å and none at 10.62 Å", "energy_meV_per_magnetic_atom": -46}, {"order": "parallel spins", "energy_meV_per_magnetic_atom": 0}]}, "ground_state": {"method": "r²SCAN", "program": "dft", "energy_above_hull_meV_per_atom": 40}, "notes_on_the_results": {"notes": ["By their coarse meshes of k-points, the list's energies can be several meV off.", "Spins are opposed in half of the Co–Co pairs at 3.51 Å and in half at 4.97 Å. The spins form (112) layers 2.2 Å apart, two up and two down.", "This is the lowest state found from nine collinear starts. The list's distances and energies, per Co, are from rougher runs with fewer k-points, on the structure relaxed from parallel spins. With the two compared states relaxed and with the full k-points, this state lies 100 meV per Co below the state that is the list's zero. The list leaves out further states, from −1.9 up.", "In its magnetic order, a distortion shifts atoms by up to 0.01 Å, which is averaged out in the structure that is given."]}}